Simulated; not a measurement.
{"formula": "SrLaNiO4", "space_group": "I4mm", "property": "band gap", "method": {"name": "HSE06, without phonons or spin–orbit coupling", "program": "dft", "known_error": "In our tests HSE06 and r²SCAN disagreed on which magnets are half-metals, as on Co₂MnSi and Co₂FeSi, and we have no test of one spin's gap against measurement."}, "notes": ["HSE06 exaggerates a metal's splitting of the spins, and can make a half-metal of one that really has no such gap, or no moments.", "The calculation keeps the crystal's symmetry, so it could miss a gap that needs orbitals or charges to order, or atoms to pair.", "The remaining notes are on the crystal's structure and ground state.", "r²SCAN+U can choose the wrong magnetic order, or give one to a crystal that really has none."], "caution": "The crystal's structure or ground state is in some doubt; see the notes after the results.", "structure": {"cell": {"a": 3.832, "c": 12.399}, "sites": [["Sr", "2a", 0, 0, 0], ["La", "2a", 0, 0, 0.2794], ["Ni", "2a", 0, 0, 0.6359], ["O", "2a", 0, 0, 0.4708], ["O", "2a", 0, 0, 0.8015], ["O", "4b", 0, 0.5, 0.1446]], "relaxed_in": "r²SCAN+U (U = 2.4 eV on Ni)", "starting_structure": "a calculated one from the Materials Project"}, "values": {"band_gap_eV": 0.0, "gap_of_one_spin_eV": 3.55, "sizes_of_the_largest_moments_within_atomic_spheres_μB": {"Ni": 1.18}}, "ground_state": {"method": "r²SCAN+U", "program": "dft", "energy_above_hull_meV_per_atom": 6, "band_gap_eV": 0.0, "magnetic_order": "ferromagnetic", "kind_of_order_is_decided_in_this_method": false}, "notes_on_the_results": {"notes": ["It is a half-metal in HSE06: the minority spin has a gap of 3.55 eV, with the Fermi level about 1.6 eV above the gap's lower edge.", "In r²SCAN+U it is a half-metal too.", "The remaining notes are on the crystal's structure and ground state.", "The crystal lies 6 meV per atom above another structure of this formula, one from our own calculations in space group Cmmm.", "The magnetic order is undecided, since the lowest states are too close to rank with confidence.", "The Ni ions lie on a symmetry axis and, by a rough count from the net moment, may have their d level partly filled, and no run started from a Jahn–Teller distortion that alternates from ion to ion. So r²SCAN+U could have missed a gap that needs such a distortion, or an order of the orbitals or charges.", "The crystal comes out as a metal with its U, which suits insulators: a U favours moments, and an order of charges or orbitals that would open a gap can be missed."]}, "run_times": {"this_property": ["HSE06 single point with band energies, 2 runs (7 atoms, 147 k-points, bands at 6 k-points, spin-polarised): 23 to 41 s each on 16 vCPUs (AMD EPYC).", "PBEsol+U single point, 2 runs (7 atoms, 32 k-points, spin-polarised): 5 to 6 s each on 4 vCPUs (AMD EPYC).", "PBEsol+U search for the lowest filling of the orbitals (7 atoms, 32 k-points, spin-polarised, light settings): 33 s on 4 vCPUs (AMD EPYC).", "Together these used 20 vCPU-minutes."]}}